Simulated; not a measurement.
{"formula": "Zr3Ag2Zn4", "space_group": "P-3m1", "property": "optical response and colour of a metal", "method": {"name": "r²SCAN", "program": "dft", "known_error": "In our tests on 21 metals, its reflectance near 633 nm missed the measured one by 4 percentage points in the median, but by 19 to 28 in copper, TiN and AuAl₂, and in an earlier test by 38 in VN."}, "notes": ["The spectrum is that of independent particles, without local fields or spin–orbit coupling. The free electrons' damping isn't calculated, but taken as 0.1 eV. The transitions between bands are smeared by 0.1 eV, and their lifetimes, which would smooth peaks and dips, are left out.", "A reflectance is a flat surface's at normal incidence, and the colour is that of its mirror reflection in daylight. They and ε are means over polarisations. The film is free-standing and has that mean ε, and the sunlight is AM1.5G. The sphere is far smaller than the wavelength, and a value for a range is a mean over photon energy.", "r²SCAN puts the filled d bands of Ag too high, so any transitions from them begin too low, in a true metal by some tenths of an eV.", "The lowest plasmon is taken as the first energy at which ε₁ rises through zero with an ε₂ under 2, or under 5 if that zero is sharp. The strongest peak of energy loss can lie far higher. Over 8 eV ε₁ often grazes zero, so the plasmon can be many eV wide, and another zero could have counted. Its energy hasn't been tested against measurement."], "structure": {"cell": {"a": 4.618, "c": 8.533}, "sites": [["Zr", "1a", 0, 0, 0], ["Zr", "2d", "1/3", "2/3", 0.2319], ["Ag", "2d", "1/3", "2/3", 0.5748], ["Zn", "2c", 0, 0, 0.3505], ["Zn", "2d", "1/3", "2/3", 0.891]], "relaxed_in": "r²SCAN", "starting_structure": "a calculated one from the Alexandria database"}, "values": {"unscreened_plasma_energy_of_free_electrons_eV": 2.81, "polarisation_of_plasmon_and_onset": "none, as they are those of the mean ε", "lowest_plasmon_eV": 13.89, "interband_onset_eV": null, "reflectance_percent": {"450 nm": 52, "550 nm": 52, "633 nm": 54, "650 nm": 54}, "permittivity_at_633_nm": {"ε1": 0.8, "ε2": 20}, "interband_ε2": {"0.5 eV": 59, "0.75 eV": 46, "1 eV": 36, "1.25 eV": 35, "1.5 eV": 27, "2 eV": 20, "3 eV": 16, "5 eV": 6.6}, "colour_CIELAB": {"L*": 77, "a*": 2, "b*": 1, "C*": 2}, "sunlight_absorbed_by_an_opaque_piece_percent": 43, "daylight_through_a_10_nm_film_percent": 24, "width_of_hyperbolic_range_eV": 0.0, "absorption_of_a_small_sphere_in_water_um2_per_um3": {"400 to 700 nm": 14, "700 to 1350 nm": 4.7}, "mean_interband_ε2_from_800_to_2500_nm": 40}, "ground_state": {"method": "r²SCAN", "program": "dft", "energy_above_hull_meV_per_atom": 100, "magnetic_order": "none"}, "notes_on_the_results": {"notes": ["The mean ε₁ first rises through zero at 0.32 eV, but with an ε₂ of 60 that is too damped to count as a plasmon. The lowest zero that is sharp, or has little loss, is the plasmon at 13.89 eV.", "Up to 8 eV, the mean ε₂ of the transitions between bands has local peaks of 62 at 0.6 eV and 8.3 at 6.4 eV. It is already over 1 at 0.3 eV, the lowest energy that is looked at, so no onset is given. A clear window, in which it stays under 1 just above the plasmon, is looked for only where the plasmon lies under 5 eV.", "At 633 nm, by axis, ε is 3.9 + 20i across c and −5.3 + 20i along c. Depending on the polarisation, it reflects 51% across c and 59% along c, a contrast of 8 points.", "The absorption of a small sphere of it in water has no strong, clear peak between 0.5 and 5 eV, but rises to 68 μm² per μm³ by 5 eV. The sphere's plasmon needs ε₁ near −3.5 and a small ε₂.", "From 1.32 eV to 2.86 eV, ε₁ is negative for one polarisation and positive for another, and that is the widest of several such stretches. But to count as hyperbolic it has to be larger in size than ε₂ in both, and no such range is 0.05 eV wide. Within that stretch it comes nearest at 1.96 eV, where ε is 3.9 + 20i across c and −5.3 + 20i along c."]}, "run_times": {"this_property": ["r²SCAN single point with independent-particle optics (9 atoms, 450 k-points, 124 bands, k·p interpolation between the k-points): 74 s on 4 vCPUs (AMD EPYC)."]}}